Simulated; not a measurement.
{"formula": "Ba3SrCo4O12", "space_group": "Pmm2", "property": "refractive index and optical absorption", "method": {"name": "r²SCAN+U by independent particles, moved to HSE06's gap, without excitons, local fields, phonons or spin–orbit coupling", "program": "dft", "known_error": "We have no test on magnets, and in our tests on 54 other crystals with direct gaps over 1.2 eV, it missed the refractive index measured below the gap by 3% on average."}, "notes": ["In a magnet one shift for all transitions is crude, and those within an ion's own shell, which colour many such crystals, are missing.", "The onsets share the error of HSE06's gap. In our tests on 44 magnetic insulators of 3d metals, HSE06 missed the measured gap, mostly an edge of absorption, by 0.7 eV on average, and was usually too wide.", "The remaining notes are on the crystal's structure and ground state.", "In our tests on oxides, the gap in r²SCAN with a U missed measured ones by 0.5 eV on average, and was about as often too wide as too narrow.", "r²SCAN+U can choose the wrong magnetic order, or give one to a crystal that really has none."], "caution": "The crystal's structure or ground state is in some doubt; see the notes after the results.", "structure": {"cell": {"a": 4.749, "b": 5.611, "c": 9.705}, "sites": [["Ba", "1a", 0, 0, 0], ["Ba", "1b", 0, 0.5, 0.4976], ["Ba", "1c", 0.5, 0, 0.6665], ["Sr", "1d", 0.5, 0.5, 0.1645], ["Co", "2e", 0.2498, 0, 0.329], ["Co", "2f", 0.2498, 0.5, 0.8365], ["O", "1a", 0, 0, 0.4804], ["O", "1b", 0, 0.5, 0.9872], ["O", "1c", 0.5, 0, 0.1788], ["O", "1d", 0.5, 0.5, 0.6859], ["O", "2g", 0, 0.2236, 0.2552], ["O", "2g", 0, 0.2785, 0.7605], ["O", "2h", 0.5, 0.2249, 0.4013], ["O", "2h", 0.5, 0.28, 0.9133]], "relaxed_in": "r²SCAN+U (U = 2.3 eV on Co)", "starting_structure": "a calculated one from the Materials Project"}, "values": {"refractive_index_at_long_wavelengths": 2.33, "electronic_permittivity": 5.44, "refractive_index_at_589_nm": 2.49, "refractive_index_at_589_nm_by_polarisation": {"along a": 2.74, "along b": 2.36, "along c": 2.37}, "birefringence_at_long_wavelengths": 0.292, "birefringence_at_589_nm": 0.38, "abbe_number": 9.3, "onset_of_direct_absorption_at_1_per_μm_eV": 2.94, "onset_above_band_gap_eV": 0.14, "onset_of_direct_absorption_at_10_per_μm_eV": 3.13, "direct_absorption_at_589_nm_per_μm": 0, "efficiency_of_an_ideal_solar_cell_0.5_μm_thick_by_direct_absorption_percent": 5.2}, "ground_state": {"method": "r²SCAN+U", "program": "dft", "energy_above_hull_meV_per_atom": 11, "magnetic_order": "antiferromagnetic", "kind_of_order_is_decided_in_this_method": false}, "notes_on_the_results": {"notes": ["Every transition is moved up by 1.26 eV, which makes the least direct gap 2.83 eV, as in HSE06. The band gap in HSE06 is 2.80 eV, and without phonons nothing is absorbed between the two.", "The transition across r²SCAN+U's least direct gap is weak: its Kane energy 2|p|²/m is 0.01 eV, as a mean over polarisations (0.00 along a, 0.03 along b and 0.00 along c). That is summed over the 4 transitions within about 0.03 eV of the lowest. The first transition at that point whose mean Kane energy is 1 eV or more lies 1.41 eV higher.", "Some polarisation reaches 1 per μm at 2.89 eV, and at 3.06 eV all of them do, a spread of 0.17 eV. By axis, it is first reached at 3.06 eV along a, 2.89 eV along b and 2.92 eV along c. In between, the strongest absorption falls back to 2.0 per μm, at 3.06 eV.", "Up to 10 eV, the mean ε₂, smoothed, has peaks of 2.8 at 3.2 eV, 7.2 at 4.2 eV, 7.6 at 5.4 eV and 2.9 at 7.5 eV.", "Sunlight (AM1.5G) offers 3.1 mA/cm² above the band gap of 2.80 eV, of which a film 500 nm thick on a mirror, with no reflection at its front, absorbs 2.3. With only the radiative loss of a perfect absorber with that gap, a film's efficiency would be 5.2%.", "The remaining notes are on the crystal's structure and ground state.", "The magnetic order is undecided, since the lowest states are too close to rank with confidence.", "The gap depends on the order: in r²SCAN+U and on the same k-points, another state, with a net moment of 4.0 μB per formula unit, has a gap that is 0.10 eV narrower."]}, "run_times": {"this_property": ["HSE06 single point with band energies (40 atoms, 20 k-points, bands at 6 k-points, spin-polarised): 2.1 min on 32 vCPUs (AMD EPYC).", "r²SCAN+U single point with independent-particle optics, 2 runs (40 atoms, 72 k-points, spin-polarised): 3.5 min (1 k-point for the optics, 136 empty bands) and 69 min (194 empty bands) on 16 vCPUs (AMD EPYC).", "Together these used 20 vCPU-hours."]}}